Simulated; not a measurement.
{"formula": "ScAg5Zn2", "space_group": "Amm2", "property": "relaxed structure and formation energy", "method": {"name": "r²SCAN", "program": "dft", "known_error": "On alloys and other crystals with few anions or none in our tests, it missed measured formation enthalpies by 0.05 eV per atom and volumes by 1.5% on average. Its competing phases and elements may have used any of our builds. Put on one zero, their energies agreed within 0.13 meV per atom in nine of ten, but about one magnetic run in fifty ended in another state."}, "notes": ["A learned potential took the relaxation's first steps, and DFT finished it. No distortion of lower symmetry was looked for, except any that an order of spins or orbitals brings, so the crystal may be unstable against one.", "The hull is built from a list of measured and predicted phases of these elements, in the same method. Most of those were relaxed by a learned potential and then loosely by DFT, which in a few left the potential's cell as it was.", "In our tests the cohesive energies of 22 transition metals missed by 0.4 eV per atom on average, and a compound carries its elements' errors in proportion.", "The states at the Fermi level are averaged over about 0.1 eV.", "A label such as Ag1 counts that element's sites, in the structure's order.", "The formation energy is relative to hcp Sc (ferromagnetic in r²SCAN, unlike the real metal; the moments lower that metal by about 40 meV per Sc atom), fcc Ag and hcp Zn.", "Our list of phases has no other structure of this formula, so none was compared."], "values": {"formation_energy_eV_per_atom": -0.044, "energy_above_hull_meV_per_atom": 119, "cohesive_energy_eV_per_atom": 2.71, "band_gap_eV": 0.0, "states_at_fermi_level_per_eV_per_atom": 0.68, "unenhanced_sommerfeld_coefficient_mJ_per_K2_per_mol_of_atoms": 1.59, "density_g_per_cm3": 8.67, "volume_Å3_per_atom": 17.12, "magnetic_order": "none", "dimensions_of_bonding": 3, "is_polar": true, "nearest_neighbours_Å": {"Ag–Ag": 2.83, "Ag–Zn": 2.84, "Sc–Ag": 2.87}, "neighbours": {"Sc": "8 Ag (2 at 2.87, 4 at 2.88 and 2 at 2.90 Å) and 4 Zn (2 at 2.93 and 2 at 2.94 Å) [anticuboctahedron]", "Ag1": "8 Ag (2 at 2.87, 4 at 2.90 and 2 at 2.91 Å) and 4 Zn (2 at 2.90 and 2 at 2.93 Å) [anticuboctahedron]", "Ag2": "6 Ag at 2.83 to 3.02 Å, 4 Zn (2 at 2.84, 1 at 2.88 and 1 at 2.90 Å) and 2 Sc at 2.87 and 2.90 Å [anticuboctahedron]", "Ag3": "4 Zn (1 at 2.85, 2 at 2.86 and 1 at 2.92 Å), 6 Ag at 2.87 to 2.98 Å and 2 Sc at 2.88 Å [anticuboctahedron]", "Zn1": "10 Ag (4 at 2.86, 2 at 2.88 and 4 at 2.90 Å) and 2 Sc at 2.93 Å [anticuboctahedron]", "Zn2": "10 Ag at 2.84 to 2.93 Å and 2 Sc at 2.94 Å [anticuboctahedron]"}, "lowest_mixture_of_other_formulas": [{"formula": "Ag", "share_of_atoms": 0.458}, {"formula": "Sc2Ag4Zn3", "space_group": "Fmmm", "share_of_atoms": 0.375, "formation_energy_eV_per_atom": -0.276, "structure_is_by_analogy": true}, {"formula": "ScZn3", "space_group": "Pnma", "share_of_atoms": 0.167, "formation_energy_eV_per_atom": -0.359, "structure_is_by_analogy": true}], "energy_above_that_mixture_meV_per_atom": 119}, "structure": {"cell": {"a": 4.7, "b": 5.85, "c": 9.962}, "sites": [["Sc", "2a", 0, 0, 0], ["Ag", "2b", 0.5, 0, 0.3263], ["Ag", "4d", 0, 0.2422, 0.7489], ["Ag", "4e", 0.5, 0.2451, 0.5754], ["Zn", "2a", 0, 0, 0.4973], ["Zn", "2b", 0.5, 0, 0.8229]], "relaxed_in": "r²SCAN", "before_relaxation": {"source": "a calculated one from the Open Quantum Materials Database", "space_group": "Amm2", "cell": {"a": 4.772, "b": 5.873, "c": 10.168}, "sites": [["Sc", "2a", 0, 0, 0], ["Ag", "2b", 0.5, 0, 0.3324], ["Ag", "4d", 0, 0.2433, 0.7498], ["Ag", "4e", 0.5, 0.2478, 0.5797], ["Zn", "2a", 0, 0, 0.4981], ["Zn", "2b", 0.5, 0, 0.8267]]}}, "notes_on_the_results": {"notes": ["Weak moments appear on a coarse mesh of k-points, but not on the finest."]}, "run_times": {"relaxation_and_ground_state": ["The learned potential PET-MAD, first guess at the structure, which DFT may not use (8 atoms): 10 s on 4 vCPUs (Intel Xeon).", "r²SCAN single point, 9 runs (8 atoms): from 25 s (252 k-points, light settings) to 56 s (288 k-points, spin-polarised, light settings) on 4 vCPUs (Intel Xeon), summing to 6.4 min.", "r²SCAN single point, 6 runs (spin-polarised): from 16 s (16 atoms, 120 k-points, light settings) to 57 s (16 atoms, 128 k-points, light settings) on 16 vCPUs, summing to 2.9 min.", "r²SCAN relaxation, 4 runs (8 atoms): from 20 s (720 k-points, 6 steps) to 2.6 min (720 k-points, spin-polarised, 6 steps) on 16 vCPUs, summing to 4.2 min.", "r²SCAN single point with band energies (8 atoms, 336 k-points, bands at 266 k-points): 27 s on 16 vCPUs (Intel Xeon).", "Together these used 2.5 vCPU-hours."]}}